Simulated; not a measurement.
{"property": "adsorption energy", "adsorbate": "O", "adsorbate_name": "oxygen atom", "adsorbate_formula": "O", "surface": "bare α-MoO₃(010)", "series": ["Adsorption of single atoms on bare α-MoO₃(010), changing the element", "Adsorption of OHx on bare α-MoO₃(010), changing the number of H", "Adsorption of O on bare oxides, changing the oxide"], "definition": "The energy of the slab with one adsorbate, less those of the relaxed clean slab and the free adsorbate, so that a negative one means binding. It has no zero-point, thermal or spin–orbit term.", "method": "Plane-wave PAW DFT, with a dipole correction and Gaussian smearing of 0.01 eV, extrapolated to none. r²SCAN+rVV10 relaxed the slabs at a cutoff of 570 eV with a shifted 2×2 mesh. rev-vdW-DF2, RPBE-D3, HSE06-D3 and ωB97M-V are self-consistent single points on those structures, at 510 eV (570 for ωB97M-V). D3 is the dftd3 library's, with zero damping for RPBE and Becke–Johnson damping for HSE06. The free adsorbate is in a box, at Γ. The DFT code's cutoffs are the middle of a smooth edge, and its single points have its search for lower electronic states. The slab's runs have no spin, and that with the adsorbate was tested for a magnetic state.", "slab": "The slab was cut from the bulk crystal, with one double layer of octahedra, of which the lower Mo and two in three of their O are held. Its cell has 54 O and 18 Mo, and one adsorbate on one side, which is 0.77 per nm².", "search": "The learned potential PET-MAD with D3 proposed poses from 64 starts and 8 further moves. DFT took a few steps in 20 trials, starting with 0 or 2 unpaired electrons, and went on to relax 2. The search didn't look for reactions with the surface or for sites beneath it, which may lie lower. Starts were put in contact, so a barrier may lie between the gas and a structure here.", "known_errors": "Against 25 measured energies of small molecules on bare MgO, TiO₂ and ZnO, r²SCAN+rVV10 passed our check. It missed them by 0.12 eV on average (20% of their mean), always binding too strongly, and changes between like cases by 0.08 eV (23%). The other methods' errors in the energies were 9% in rev-vdW-DF2, 17% in RPBE-D3, 24% in HSE06-D3 and 19% in ωB97M-V. None of those adsorbates was a radical or a reactive fragment, so this case counts as unchecked. In 76 adsorptions of molecules on silicon and, less often, its oxide and nitride, mostly weak ones, the mean differences from our values corrected to CCSD(T) were 8% (0.05 eV) for r²SCAN+rVV10, 10% for rev-vdW-DF2, 12% for ωB97M-V, 15% for RPBE-D3 and 17% for HSE06-D3. In 70 random cases, two searches that were at least as thorough as this one differed by over 0.05 eV in five (by up to 1.2 eV, or about 50%), and in a sixth only one of them found a minimum with the molecule whole. So a lower structure is missed in a few per cent or more. In 25 cases, 1.3 to 2 times the area moved the energy by 0.02 eV on average (1%), and 0.19 at most. In 27 cases on nine crystalline faces, a slab half as thick again moved it by 0.01 eV on average (1%) and 0.08 at most, but on rutile TiO₂(110) the thickness moved it by up to 0.3 eV (12%).", "notes": ["The face's indices are those of the setting Pbnm. The slab is one sheet, which is too thin for a step that removes Mo."], "adsorption_energy_eV": {"r²SCAN+rVV10": -2.08, "rev-vdW-DF2": -2.39, "RPBE-D3": -1.91, "HSE06-D3": -1.78, "ωB97M-V": -1.77}, "the_same_from_half_of_O2_eV": {"r²SCAN+rVV10": 0.75, "rev-vdW-DF2": 0.69, "RPBE-D3": 0.99, "HSE06-D3": 0.93, "ωB97M-V": 0.9}, "in_r²SCAN+rVV10": {"geometry": {"about": "A bond here is a distance within 0.4 Å of the sum of two covalent radii, or 0.3 Å with H.", "binding": "It is bonded to 1 Mo and 1 O of the surface.", "bonds_to_the_surface": {"adsorbate O to surface Mo (which had bonds to 6 O)": {"ang": [1.89], "bond_index_ICOBI": [0.92]}, "adsorbate O to surface O (which had bonds to 1 Mo)": {"ang": [1.43], "bond_index_ICOBI": [1.0]}}, "height_of_its_lowest_O_over_the_outermost_O_ang": 0.02, "largest_move_in_the_slab_but_for_H_ang": {"O": 0.72}, "shortest_distance_to_its_periodic_images_ang": 11.04}, "parts_of_the_energy_eV": {"straining_the_slab": 1.37, "joining_the_two_in_those_shapes": -3.45}, "rVV10's_term_within_the_whole_eV": -0.11, "bader_charges_e": {"net_on_the_adsorbate's_atoms": -0.39, "at_its_closest_bonds_before_and_after": {"surface Mo (which had bonds to 6 O)": [2.8, 2.8], "surface O (which had bonds to 1 Mo)": [-0.7, -0.39]}}, "shift_of_the_vacuum_level_on_adsorption_eV": 0.05, "moments_muB": {"free_adsorbate": 2.0, "clean_slab": 0.0, "slab_with_the_adsorbate": 0.0, "of_which_on_the_adsorbate_by_hirshfeld": 0.0}, "vibrations": {"about": "Harmonic and unscaled. The slab is fixed but for atoms bonded to the adsorbate (unless 6.5 or more times as heavy as their partner), so some modes are partly the slab's. The zero-point change is with all of it fixed. The adsorbed list has only modes with over 12% of their kinetic energy on the adsorbate. Modes against the surface are rough, and those under 100 cm⁻¹ aren't listed.", "adsorbed_per_cm": [993], "change_of_zero_point_energy_on_adsorption_eV": 0.09}, "other_relaxed_structures": [{"binding": "It is bonded to 1 Mo of the surface. Within the slab 1 Mo–O bond opened and 1 Mo–O and 1 O–O bonds formed.", "closest_bonds": ["adsorbate O to surface Mo (which had bonds to 6 O), 1.67 Å"], "energy_from_the_same_zero_eV": -2.08}], "structure": {"about": "In Å, from the slab's nearest atom, with z along the outward normal.", "cell_ang": [[11.036, 0.0, 0.0], [0.0, 11.71, 0.0], [0.0, 0.0, 23.0]], "adsorbate": ["O -1.43 0.00 0.00"], "nearest_atoms_of_the_slab": ["O 0.00 0.00 0.00", "Mo -0.71 0.20 -1.73", "O -2.61 -0.05 -2.28", "O -0.71 1.91 -1.92", "O -0.71 -1.93 -1.91", "O -4.39 0.07 -0.03", "Mo -4.39 0.25 -1.69", "O 1.18 -0.05 -2.28", "O -0.71 -3.81 -0.01", "O -0.71 3.90 -0.04"]}}, "orbital_levels_from_the_vacuum_eV": {"about": "A thin slab's edges differ from a thick crystal's, and may be those of either face. An empty level within 1.2 eV of the vacuum is left out.", "r²SCAN+rVV10": {"clean_slab_over_the_whole_zone": {"highest_filled": -8.9, "lowest_empty": -6.58}, "free_adsorbate": {"highest_filled": -7.89, "lowest_empty": -5.43}, "clean_slab_on_the_mesh": {"highest_filled": -9.01, "lowest_empty": -6.4}, "with_the_adsorbate_on_the_mesh": {"highest_filled": -8.13, "lowest_empty": -6.44, "shares_of_those_on_the_adsorbate": [0.42, 0.0]}}, "HSE06": {"clean_slab_over_the_whole_zone": {"highest_filled": -9.62, "lowest_empty": -6.35}, "free_adsorbate": {"highest_filled": -9.06, "lowest_empty": -4.72}, "clean_slab_on_the_mesh": {"highest_filled": -9.74, "lowest_empty": -6.15}, "with_the_adsorbate_on_the_mesh": {"highest_filled": -8.98, "lowest_empty": -6.21, "shares_of_those_on_the_adsorbate": [0.43, 0.0]}}}, "runs_below": "They are those on the slab with its adsorbate, and any that ran out of memory. The references' had like inputs, and are left out with their warnings. The first steps were stopped after six on purpose, which the DFT code can call a failure.", "run_times": ["search for poses with the learned potential PET-MAD-S 1.6.0 and D3 (73 atoms): 525 s on 16 vCPUs (AMD EPYC).", "r²SCAN+rVV10 first steps from several poses in the DFT code, 5 runs (73 atoms): 522 to 861 s each on 8 vCPUs (AMD EPYC).", "r²SCAN+rVV10 forces at displaced structures, for vibrations, in the DFT code (73 atoms): 512 s on 8 vCPUs (AMD EPYC).", "r²SCAN+rVV10 single point, 2 runs (73 atoms): 342 to 626 s each on 8 vCPUs (AMD EPYC).", "rev-vdW-DF2 and RPBE single points (73 atoms): 74 s on 8 vCPUs (AMD EPYC).", "HSE06 single point (73 atoms): 18 s on one H200.", "ωB97M-V single point (73 atoms): 35 s on one H200."]}